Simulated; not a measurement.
{"formula": "K2ZnSe2", "space_group": "Ibam", "property": "relaxed structure and formation energy", "method": {"name": "r²SCAN+rVV10", "program": "dft"}, "notes": ["A learned potential took the relaxation's first steps, and DFT finished it. No distortion of lower symmetry was looked for, except any that an order of spins or orbitals brings, so the crystal may be unstable against one.", "The hull is built from a list of measured and predicted phases of these elements, in the same method. Most of those were relaxed by a learned potential and then loosely by DFT, which in a few left the potential's cell as it was.", "The formation energy is relative to bcc K, hcp Zn and trigonal Se.", "Our list of phases has no other structure of this formula, so none was compared.", "The relaxed crystal is itself among the listed phases, one from the Materials Project.", "The gap in r²SCAN+rVV10 is typically 20 to 30% too narrow, by our tests."], "structure": {"cell": {"a": 6.851, "b": 13.095, "c": 6.401}, "sites": [["K", "8j", 0.174, 0.356, 0], ["Zn", "4a", 0, 0, 0.25], ["Se", "8j", 0.1924, 0.105, 0]], "relaxed_in": "r²SCAN+rVV10", "before_relaxation": {"source": "a calculated one from the Materials Project", "space_group": "Ibam", "cell": {"a": 6.94, "b": 13.173, "c": 6.452}, "sites": [["K", "8j", 0.1723, 0.357, 0], ["Zn", "4a", 0, 0, 0.25], ["Se", "8j", 0.1899, 0.1045, 0]]}}, "values": {"formation_energy_eV_per_atom": -1.225, "energy_above_hull_meV_per_atom": 0, "cohesive_energy_eV_per_atom": 3.01, "band_gap_eV": 2.8, "gap_is_direct": true, "least_direct_gap_eV": 2.8, "density_g_per_cm3": 3.49, "volume_Å3_per_atom": 28.71, "magnetic_order": "none", "dimensions_of_bonding": 3, "is_polar": false, "nearest_neighbours_Å": {"Zn–Se": 2.49, "K–Se": 3.29}, "neighbours": {"K": "6 Se at 3.29 to 3.59 Å and 2 Zn at 3.33 Å [KSe₆ octahedron, angles 66 to 104°]", "Zn": "4 Se at 2.49 Å [ZnSe₄ tetrahedron, angles 100 to 116°]", "Se": "2 Zn at 2.49 Å (80° apart) and 6 K at 3.29 to 3.59 Å"}, "shortest_distances_of_other_pairs_Å": {"Zn–Zn": 3.2, "K–K": 3.99}, "lowest_mixture_of_other_formulas": [{"formula": "K6ZnSe4", "space_group": "P6_3mc", "share_of_atoms": 0.55, "formation_energy_eV_per_atom": -1.282, "structure_is_from": "the Materials Project"}, {"formula": "K2Zn3Se4", "space_group": "Ibam", "share_of_atoms": 0.45, "formation_energy_eV_per_atom": -1.054, "structure_is_from": "the Materials Project"}], "energy_above_that_mixture_meV_per_atom": -46}, "measured": ["Measured: band gap 3.4 eV (powder, diffuse reflectance)."], "notes_on_the_results": {"notes": ["Through its 4 Se, Zn shares edges with 2 Zn. That count leaves out K.", "No moments survive from a start with parallel spins.", "The band gap is direct, at Γ."], "on_the_method": {"known_error": "On compounds with a large volume per atom in our tests, it missed measured formation enthalpies by 0.06 eV per atom and volumes by 1.7% on average. Its competing phases and elements may have used any of our builds. Put on one zero, their energies agreed within 0.13 meV per atom in nine of ten, but about one magnetic run in fifty ended in another state."}}, "run_times": {"relaxation_and_ground_state": ["The learned potential PET-MAD, first guess at the structure, which DFT may not use (10 atoms): 12 s on 4 vCPUs (AMD EPYC).", "r²SCAN+rVV10 single point, 2 runs (10 atoms): 13 s (32 k-points, spin-polarised) and 17 s (128 k-points) on 4 vCPUs (Intel Xeon 6975P-C).", "r²SCAN+rVV10 relaxation (10 atoms, 32 k-points, 5 steps): 11 s on 4 vCPUs (AMD EPYC 9R45).", "r²SCAN+rVV10 single point with band energies, 2 runs (10 atoms, 32 k-points): 6 s (bands at 4 k-points) and 20 s (bands at 60 k-points) on 4 vCPUs.", "Together these used 5.3 vCPU-minutes."]}}